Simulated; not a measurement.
{"formula": "WMn2P12", "space_group": "C2/c", "property": "elastic stiffness", "method": {"name": "r²SCAN, from the stresses under strains of about 1% with the atoms relaxed, at 0 K", "program": "dft", "known_error": "In our tests of r²SCAN on semiconductors and insulators without moments, the bulk modulus was typically 6% from the measured one (167 crystals), and the shear modulus 4%, mostly too high (57)."}, "notes": ["The constants are the independent ones, in Voigt's notation, with x along a and y in the plane of a and b.", "The first three moduli are a polycrystal's, as Hill's means of Reuss's and Voigt's bounds, and they give the sound speeds and the Debye temperature. The hydrostatic bulk modulus is a single crystal's, in the limit of zero pressure. The minimum conductivity is Cahill's estimate of what vibrations alone would carry in the same solid fully disordered, at high temperature, and isn't the crystal's.", "An elastically stable crystal can still have unstable vibrations.", "The values leave out spin–orbit coupling."], "caution": "The crystal's structure or ground state is in some doubt; see the notes after the results.", "values": {"bulk_modulus_GPa": 155, "shear_modulus_GPa": 134, "young_modulus_GPa": 312, "poisson_ratio": 0.16, "elastically_stable": true, "elastic_constants_GPa": {"C11": 299, "C12": 71.0, "C13": 82.6, "C22": 367, "C23": 47.8, "C33": 326, "C44": 123, "C55": 155, "C66": 137, "C15": 10.5, "C25": 11.3, "C35": -7.2, "C46": 14.5}, "density_g_per_cm3": 5.1, "hydrostatic_bulk_modulus_GPa": 155, "bulk_modulus_bounds_GPa": [155, 155], "shear_modulus_bounds_GPa": [133, 136], "universal_anisotropy_index": 0.12, "bulk_over_shear_modulus": 1.15, "young_moduli_along_x_y_z_GPa": [268, 347, 300], "linear_compressibilities_along_x_y_z_per_TPa": [2.27, 2.0, 2.2], "longitudinal_sound_speed_km_per_s": 8.09, "transverse_sound_speed_km_per_s": 5.13, "mean_sound_speed_km_per_s": 5.64, "debye_temperature_K": 690, "minimum_lattice_thermal_conductivity_W_per_m_K": 1.7}, "structure": {"cell": {"a": 15.976, "b": 5.715, "c": 10.56, "beta": 115.95}, "sites": [["W", "4e", 0, 0.1957, 0.25], ["Mn", "8f", 0.1805, 0.3091, 0.0457], ["P", "8f", 0.0332, 0.4557, 0.9261], ["P", "8f", 0.0617, 0.1403, 0.6669], ["P", "8f", 0.1162, 0.0525, 0.5037], ["P", "8f", 0.1528, 0.3248, 0.241], ["P", "8f", 0.1783, 0.3239, 0.8366], ["P", "8f", 0.2271, 0.3233, 0.5752]], "relaxed_in": "r²SCAN", "starting_structure": "a calculated one from the Materials Project"}, "ground_state": {"method": "r²SCAN", "program": "dft", "energy_above_hull_meV_per_atom": 5, "magnetic_order": "none"}, "notes_on_the_results": {"notes": ["The remaining notes are on the crystal's structure and ground state.", "In r²SCAN, a gap as narrow as this crystal's is often half the real one, or less."]}, "run_times": {"this_property": ["r²SCAN relaxation in a fixed cell for the elastic constants, 8 runs (30 atoms, 10×10×10 k-mesh): from 7.5 min (5 steps) to 19 min (6 steps) on 16 vCPUs (AMD EPYC), summing to 98 min."]}}